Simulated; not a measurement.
{"formula": "Ir2CoGa", "space_group": "Fm-3m", "property": "magnetocrystalline anisotropy and orbital moments", "method": {"name": "r²SCAN with spin–orbit coupling, by second variation with a local stand-in for r²SCAN's exchange–correlation kernel in the spins' response", "program": "dft", "known_error": "We haven't tested its orbital moments against measurements."}, "notes": ["Orbital moments are means over a site's atoms, within atomic spheres, in second variation, and positive where parallel to the atom's spin.", "The finest k-mesh has 729 points, with 43 empty bands and a smearing of 0.1 eV.", "The remaining notes are on the crystal's structure and ground state.", "r²SCAN puts the magnetic metals Cr, Fe and Co too low in energy beside many of their compounds, so one that has been made can seem unstable, most of all where that element is among its competing phases.", "r²SCAN can give a metal moments that are too large, or that the real one lacks, and can choose the wrong order."], "structure": {"cell": {"a": 5.974}, "sites": [["Ir", "8c", 0.25, 0.25, 0.25], ["Co", "4a", 0, 0, 0], ["Ga", "4b", 0.5, 0.5, 0.5]], "relaxed_in": "r²SCAN", "starting_structure": "a calculated one from the Alexandria database"}, "values": {"anisotropy_constant_MJ_per_m3": null, "spin_magnetisation_T": 0.57, "orbital_moments_μB": {"spins along a": {"Ir": 0.021, "Co": 0.089}}}, "ground_state": {"method": "r²SCAN", "program": "dft", "energy_above_hull_meV_per_atom": 33, "magnetic_order": "ferromagnetic"}, "notes_on_the_results": {"notes": ["Spin–orbit coupling is added to the collinear state by second variation. In r²SCAN the spin moments within atomic spheres are Ir 0.33, Co 2.06 μB.", "The crystal and its order are cubic, so to second order in the coupling no direction is favoured. The fourth-order constant that is left isn't calculated. In a metal it is usually some hundredths of a MJ/m³, but can be much more where an atom has a large orbital moment."]}, "run_times": {"this_property": ["r²SCAN single point with force-theorem magnetic anisotropy (4 atoms, 9×9×9 k-mesh, spin-polarised): 18 s on 4 vCPUs (AMD EPYC)."]}}